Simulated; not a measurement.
{"formula": "Ag4Au8Sb", "space_group": "Pmm2", "property": "Mössbauer parameters", "of": {"nucleus": "121Sb"}, "method": {"name": "r²SCAN", "program": "dft", "known_error": "In our tests its isomer shifts missed 16 measured ones by 0.5 mm/s on average, and its quadrupole couplings missed 83 measured ones of various elements, three of them Sb's, by 10% in the median."}, "notes": ["The parameters are for atoms at rest. Velocities are for the γ ray of 37.13 keV. The coupling is eQVzz, for the ground level's tabulated quadrupole moment Q of −543 mb (Stone, IAEA, INDC(NDS)-0833, 2021).", "The isomer shift is against InSb, from the density at the nucleus by a straight line that is fitted to the measured shifts of 16 sites. In our tests that line put InSb itself at +0.47 mm/s, and not at zero. How well it ranks similar crystals hasn't been tested.", "Spin–orbit coupling is left out, which can move the gradients at and beside Au and Sb. In our tests it moved some heavy elements' by next to nothing, and Bi's in Bi₂Se₃ by over half."], "caution": "Some of these results are doubtful; see the notes after them.", "structure": {"cell": {"a": 2.925, "b": 4.707, "c": 17.79}, "sites": [["Ag", "1a", 0, 0, 0], ["Ag", "1b", 0, 0.5, 0.1883], ["Ag", "1c", 0.5, 0, 0.4236], ["Ag", "1d", 0.5, 0.5, 0.6268], ["Au", "1a", 0, 0, 0.2824], ["Au", "1a", 0, 0, 0.5632], ["Au", "1b", 0, 0.5, 0.4756], ["Au", "1b", 0, 0.5, 0.9015], ["Au", "1c", 0.5, 0, 0.1404], ["Au", "1c", 0.5, 0, 0.861], ["Au", "1d", 0.5, 0.5, 0.0468], ["Au", "1d", 0.5, 0.5, 0.3309], ["Sb", "1a", 0, 0, 0.7188]], "relaxed_in": "r²SCAN", "starting_structure": "a calculated one from the Alexandria database"}, "values": {"sites": {"Sb": {"isomer_shift_mm_per_s": -2.7, "quadrupole_coupling_mm_per_s": 2.37, "Vzz_1e21_V_per_m2": -5.4, "asymmetry": 0.12, "Vzz_axis": "along b"}}}, "ground_state": {"method": "r²SCAN", "program": "dft", "energy_above_hull_meV_per_atom": 71, "magnetic_order": "none"}, "notes_on_the_results": {"notes": ["At Sb, a coarser mesh of k-points changes the quadrupole coupling by 0.38 mm/s.", "By Löwdin's projections, Sb's valence shell holds 1.82 s and 3.49 p electrons, of which the p orbital along the axis of Vzz holds 1.28 electrons, and the two across it 1.11 each on average. These counts move charge from anions to cations, so they compare only between sites with like neighbours, and to about 0.03 electron. In our tests an imbalance of under 0.2 electron followed the gradient poorly. In a few test crystals an s electron was worth about −19 mm/s of shift, and a p electron +1."]}, "run_times": {"this_property": ["r²SCAN single point with electric field gradients, 2 runs (13 atoms): 15 s (336 k-points) and 25 s (756 k-points) on 16 vCPUs (AMD EPYC).", "r²SCAN single point (13 atoms, 336 k-points): 42 s on 16 vCPUs (Intel Xeon).", "Together these used 22 vCPU-minutes."]}}